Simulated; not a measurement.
{"formula": "Ca3SiO5", "space_group": "R3m", "property": "pair of antisites", "of": {"defect": "Ca and Si on each other's sites", "charge": 0}, "method": {"name": "r²SCAN supercell, relaxed in a fixed cell", "program": "dft", "known_error": "It wasn't checked against measurement; in our tests larger cells changed it by up to 0.52 eV, and may change it by more where the two atoms aren't neighbours or leave their sites."}, "notes": ["Only the neutral defect was calculated, though in a crystal with a gap a charged one may cost less.", "An element's sites are numbered in the order in which the structure lists them.", "The remaining notes are on the crystal's structure and ground state.", "The gap in r²SCAN is typically 20 to 30% too narrow, by our tests."], "values": {"energy_to_exchange_two_nearby_atoms_eV": null}, "structure": {"cell": {"a": 7.118, "c": 25.142}, "sites": [["Ca", "9b", 0.1505, 0.8495, 0], ["Ca", "9b", 0.1663, 0.8337, 0.7769], ["Ca", "9b", 0.1828, 0.8172, 0.5547], ["Si", "3a", 0, 0, 0.2239], ["Si", "3a", 0, 0, 0.4379], ["Si", "3a", 0, 0, 0.6587], ["O", "3a", 0, 0, 0.059], ["O", "3a", 0, 0, 0.1595], ["O", "3a", 0, 0, 0.3721], ["O", "3a", 0, 0, 0.5928], ["O", "3a", 0, 0, 0.8294], ["O", "3a", 0, 0, 0.945], ["O", "9b", 0.1239, 0.8761, 0.6815], ["O", "9b", 0.125, 0.875, 0.4599], ["O", "9b", 0.208, 0.792, 0.9109]], "relaxed_in": "r²SCAN", "starting_structure": "a calculated one from the Materials Project"}, "ground_state": {"method": "r²SCAN", "program": "dft", "energy_above_hull_meV_per_atom": 52, "magnetic_order": "none"}, "notes_on_the_results": {"notes": ["Its energy isn't settled. The crystal itself has a lower form, into which the defect lets it relax. With both atoms back on their own sites, the supercell of 108 atoms relaxes to 5 meV per atom under the crystal, or 0.59 eV in all. There O has moved furthest, by 2.66 Å, and to within 0.1 Å the space group is P1. In a supercell of 108 atoms that repeats every 11.7 Å, the calculation gave 3.56 eV for the exchange of Ca1–Si1 (3.56 Å). The swap is set against the supercell relaxed without it, which lies 0.59 eV under the undistorted crystal. A lone swap's energy in this crystal may be very different, so nothing here counts as a value. A learned potential (PET-OMat) gave DFT its first guess.", "The remaining notes are on the crystal's structure and ground state.", "Another structure of this formula, one from the Materials Project in space group P-1, lies 36 meV per atom below the crystal."]}, "run_times": {"this_property": ["The learned potential PET-OMat, relaxations of a supercell with an antisite pair (108 atoms, 9 defect positions): 4.6 min on 16 vCPUs (AMD EPYC).", "r²SCAN relaxation in a fixed cell, 4 runs (108 atoms, 4 k-points): from 29 s (5 steps) to 1.7 min (18 steps) on 16 vCPUs (AMD EPYC), summing to 4.0 min.", "r²SCAN single point, 8 runs (108 atoms): from 35 s (4 k-points, spin-polarised) to 2.8 min (3×3×3 k-mesh) on 16 vCPUs (AMD EPYC), summing to 9.7 min.", "r²SCAN single point, 2 runs (27 atoms): 8 s (16 k-points) and 28 s (108 k-points) on 4 vCPUs (AMD EPYC).", "Together these used 4.9 vCPU-hours.", "Its runs, timed or not, include those on the perfect crystal."]}}